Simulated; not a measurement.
{"formula": "V14WAl", "space_group": "Cmmm", "property": "Bader charges", "method": {"name": "r²SCAN, with Bader's analysis of the density", "program": "our DFT code", "known_error": "In our tests on over 100 crystals, our DFT code's and VASP's mean charges of an element differed by 0.01 e in the median, and by about 0.3 e at most, in perchlorates, where our DFT code's match a calculation with all the electrons."}, "notes": ["Sites are numbered by element in the order of the structure's list, and are given only where an element's atoms differ by 0.05 e or more.", "A Bader charge is not an oxidation state: in a salt it's usually smaller, and in an alloy it also counts how the atoms share the space.", "Our own script averages the atoms' charges, and gives any maximum of the density on a bond between two like atoms of a non-metal or metalloid to those atoms.", "Electrons between the atoms, as in an electride, count as an atom's unless the density has a maximum there.", "The values leave out spin–orbit coupling."], "caution": "The crystal's structure or ground state is in some doubt; see the notes after the results.", "values": {"mean_charges_e": {"V": 0.12, "W": -1.47, "Al": -0.18}, "charges_of_unlike_sites_e": {"V1": 0.03, "V2": -0.04, "V3": 0.06, "V4": 0.26, "V5": 0.13, "V6": 0.13}, "mean_basin_volumes_Å3": {"V": 13.1, "W": 21.6, "Al": 14.2}}, "structure": {"cell": {"a": 6.025, "b": 8.682, "c": 8.371}, "sites": [["V", "2a", 0, 0, 0], ["V", "2b", 0.5, 0, 0], ["V", "4e", 0.25, 0.25, 0], ["V", "4f", 0.25, 0.25, 0.5], ["V", "8n", 0, 0.2447, 0.248], ["V", "8o", 0.259, 0, 0.2416], ["W", "2c", 0.5, 0, 0.5], ["Al", "2d", 0, 0, 0.5]], "relaxed_in": "r²SCAN", "starting_structure": "a calculated one from the Alexandria database"}, "ground_state": {"method": "r²SCAN", "program": "our DFT code", "energy_above_hull_meV_per_atom": 26, "magnetic_order": "antiferromagnetic"}, "notes_on_the_results": {"notes": ["The remaining notes are on the crystal's structure and ground state.", "DFT often gives a metal weak moments that the real one lacks, so this one's may not be real.", "In its magnetic order, a distortion strains the crystal by up to 0.4% and shifts atoms by up to 0.04 Å, which is averaged out in the structure that is given."]}, "run_times": {"this_property": ["Our DFT code, r²SCAN single point with Bader charges (32 atoms, 480 k-points, spin-polarised): 71 min on 16 vCPUs (AMD EPYC)."]}}